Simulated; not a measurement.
{"formula": "CuMn4AlSe8", "space_group": "F-43m", "property": "shifts of the vibrations at Γ with pressure", "method": {"name": "harmonic modes at Γ, from force constants by displacements in r²SCAN, in cells with 2% less and more volume, with the shape and atoms relaxed, in the same magnetic order", "program": "The DFT code, with our own scripts for the modes and their slopes", "known_error": "In our only test on a metal, Sb, the slope was nearly twice the measured one, while in 14 insulators without moments, half of 62 measured slopes, all under 10 cm⁻¹ per GPa, were met within 0.4."}, "notes": ["A Grüneisen parameter is −d ln ν/d ln V, and a slope is that times the frequency over the bulk modulus, both at zero pressure and 0 K.", "In our tests, two codes' Grüneisen parameters differed by up to 0.15 for lines above 170 cm⁻¹, and mostly by up to 0.4 for those from 90 to 150, and none under 90 was compared. For a line near 90 cm⁻¹ that pressure softens fast, they were −5.9 and −4.4.", "In our tests on 20 non-magnetic metals in r²SCAN, 1.5 times the k-points along each axis changed the highest line's Grüneisen parameter by 3% or less in 18, and by 10 and 14% in the other two.", "The k-points can move a metal's low modes far: in our tests a denser mesh raised one by half in one metal, and made a large imaginary one real in another.", "The remaining notes are on the crystal's structure and ground state.", "Without a U, r²SCAN can turn an insulating sulfide or selenide with moments into a metal, as r²SCAN did GaV₄S₈ in our tests, though most such metals had no gap in HSE06 either.", "r²SCAN can give a metal moments that are too large, or that the real one lacks, and can choose the wrong order."], "caution": "Some of these results are doubtful; see the notes after them.", "structure": {"cell": {"a": 10.606}, "sites": [["Cu", "4a", 0, 0, 0], ["Mn", "16e", 0.6289, 0.6289, 0.6289], ["Al", "4c", 0.25, 0.25, 0.25], ["Se", "16e", 0.3814, 0.3814, 0.3814], ["Se", "16e", 0.8701, 0.8701, 0.8701]], "relaxed_in": "r²SCAN", "starting_structure": "a calculated one, made by putting other elements into a structure from the Materials Project or the Crystallography Open Database and relaxing it with the learned potential PET-OMat"}, "values": {"highest_mode_slope_cm-1_per_GPa": 7.4, "highest_mode_gruneisen_parameter": 1.64, "least_gruneisen_parameter_of_modes_from_50_cm-1": -0.6, "modes": [{"frequency_cm-1": 75, "symmetry": "T1", "allowed_in": "neither Raman nor infrared", "gruneisen_parameter": -0.2, "slope_cm-1_per_GPa": -0.2, "kinetic_energy_and_motion": "Se 62%, Mn 38%"}, {"frequency_cm-1": 76, "symmetry": "T2", "allowed_in": "Raman and infrared", "gruneisen_parameter": -0.6, "slope_cm-1_per_GPa": -0.7, "kinetic_energy_and_motion": "Se 50%, Cu 31%, Mn 19%"}, {"frequency_cm-1": 91, "symmetry": "T2", "allowed_in": "Raman and infrared", "gruneisen_parameter": 1.2, "slope_cm-1_per_GPa": 1.5, "kinetic_energy_and_motion": "Se 81%"}, {"frequency_cm-1": 99, "symmetry": "E", "allowed_in": "Raman", "gruneisen_parameter": 0.3, "slope_cm-1_per_GPa": 0.5, "kinetic_energy_and_motion": "Se 60%, Mn 40%"}, {"frequency_cm-1": 100, "symmetry": "T1", "allowed_in": "neither Raman nor infrared", "gruneisen_parameter": 1.2, "slope_cm-1_per_GPa": 1.8, "kinetic_energy_and_motion": "Se 100%"}, {"frequency_cm-1": 115, "symmetry": "E", "allowed_in": "Raman", "gruneisen_parameter": 0.9, "slope_cm-1_per_GPa": 1.5, "kinetic_energy_and_motion": "Se 89%"}, {"frequency_cm-1": 146, "symmetry": "T2", "allowed_in": "Raman and infrared", "gruneisen_parameter": 1.0, "slope_cm-1_per_GPa": 2.1, "kinetic_energy_and_motion": "Se 75%, Cu 19%"}, {"frequency_cm-1": 182, "symmetry": "T2", "allowed_in": "Raman and infrared", "gruneisen_parameter": 2.54, "slope_cm-1_per_GPa": 6.5, "kinetic_energy_and_motion": "Se 48%, Cu 37%, Mn 15%; stretches Cu–Se"}, {"frequency_cm-1": 186, "symmetry": "A1", "allowed_in": "Raman", "gruneisen_parameter": 0.95, "slope_cm-1_per_GPa": 2.5, "kinetic_energy_and_motion": "Se 59%, Mn 41%"}, {"frequency_cm-1": 189, "symmetry": "T1", "allowed_in": "neither Raman nor infrared", "gruneisen_parameter": 1.87, "slope_cm-1_per_GPa": 5.0, "kinetic_energy_and_motion": "Mn 62%, Se 38%"}, {"frequency_cm-1": 195, "symmetry": "E", "allowed_in": "Raman", "gruneisen_parameter": 2.02, "slope_cm-1_per_GPa": 5.5, "kinetic_energy_and_motion": "Se 50%, Mn 50%"}, {"frequency_cm-1": 209, "symmetry": "T2", "allowed_in": "Raman and infrared", "gruneisen_parameter": 1.6, "slope_cm-1_per_GPa": 4.7, "kinetic_energy_and_motion": "Mn 69%, Se 29%"}, {"frequency_cm-1": 216, "symmetry": "A1", "allowed_in": "Raman", "gruneisen_parameter": 1.66, "slope_cm-1_per_GPa": 5.1, "kinetic_energy_and_motion": "Se 100%"}, {"frequency_cm-1": 240, "symmetry": "T2", "allowed_in": "Raman and infrared", "gruneisen_parameter": 1.78, "slope_cm-1_per_GPa": 6.0, "kinetic_energy_and_motion": "Mn 64%, Se 35%"}, {"frequency_cm-1": 253, "symmetry": "A1", "allowed_in": "Raman", "gruneisen_parameter": 1.79, "slope_cm-1_per_GPa": 6.4, "kinetic_energy_and_motion": "Mn 59%, Se 41%"}, {"frequency_cm-1": 318, "symmetry": "T2", "allowed_in": "Raman and infrared", "gruneisen_parameter": 1.64, "slope_cm-1_per_GPa": 7.4, "kinetic_energy_and_motion": "Al 83%, Se 15%; stretches Al–Se"}], "bulk_modulus_GPa": 71}, "ground_state": {"method": "r²SCAN", "program": "dft", "energy_above_hull_meV_per_atom": 24, "magnetic_order": "ferromagnetic"}, "notes_on_the_results": {"notes": ["If it's really a metal, free electrons largely hide the infrared lines.", "A separate calculation of its harmonic spectrum, by frozen waves, found no imaginary mode at its own wavevectors.", "The remaining notes are on the crystal's structure and ground state.", "The Mn ions lie on a symmetry axis and, by a rough count from the net moment, may have their d level partly filled, and no run started from a Jahn–Teller distortion that alternates from ion to ion. So r²SCAN could have missed a gap that needs such a distortion, or an order of the orbitals or charges."]}, "run_times": {"this_property": ["r²SCAN relaxation in a fixed cell, 3 runs (14 atoms, 7×7×7 k-mesh, spin-polarised): from 44 s (3 steps) to 49 s (4 steps) on 16 vCPUs (AMD EPYC), summing to 2.3 min.", "r²SCAN finite-difference Γ-point phonons with their ground state, 3 runs (14 atoms, 7×7×7 k-mesh, spin-polarised): 13 to 16 min each on 16 vCPUs (Intel Xeon), summing to 44 min.", "Together these used 12 vCPU-hours."]}}